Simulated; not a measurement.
{"formula": "Ni4B3", "space_group": "Pnma", "property": "relaxed structure and ground state", "method": {"name": "r²SCAN+D3", "program": "dft", "in_general": "The crystal is relaxed with density functional theory in a plane-wave PAW code, using r²SCAN+D3, with spin. That is r²SCAN, a meta-GGA functional, with the D3(BJ) correction for dispersion forces. DFT starts from a learned potential's guess (PET-MAD or PET-OMat) where that lies near the starting structure, and from the starting structure too where the guess goes far. A few collinear magnetic orders are tried wherever a moment survives, and the relaxation keeps the starting symmetry unless such an order lowers it. All this is at 0 K, for perfectly ordered crystals, without zero-point energy, spin–orbit coupling or a Hubbard U. D3 adds an attraction between pairs of atoms, whose strength goes by their elements and their numbers of neighbours. It is used with Becke–Johnson damping and without its three-body term. D4 has one, but its pair terms differ too, since they depend on charges and have other fitted numbers. In the binding between layers, chains or molecules, that difference outweighed the triples in about half of 38 crystals that we compared. For some elements the pairs' strength can change abruptly with the number of neighbours, which put steps of up to 75 meV per atom in the energies of their measured crystals as we scaled the cells. Such steps turned up with Cr, Mn, Fe, Co, Ni, Ge, Mo, Tc, Ru, Pd, In, Sn, W, Re, Tl and Pb, though seldom with some of them."}, "notes": ["The dispersion term of r²SCAN+D3 can change abruptly with an atom's number of neighbours. As we scaled measured crystals' cells, this put steps of up to 15 meV per atom in the energies of some with Ni. We didn't check this crystal or its elements' references for such a step. One could make its cell and energy wrong."], "structure": {"cell": {"a": 11.782, "b": 2.968, "c": 6.483}, "sites": [["Ni", "4c", 0.0504, 0.25, 0.2508], ["Ni", "4c", 0.1233, 0.25, 0.669], ["Ni", "4c", 0.2995, 0.25, 0.8814], ["Ni", "4c", 0.3514, 0.25, 0.4922], ["B", "4c", 0.0254, 0.25, 0.9367], ["B", "4c", 0.2426, 0.25, 0.1845], ["B", "4c", 0.4603, 0.25, 0.9781]], "relaxed_in": "r²SCAN+D3", "starting_structure": "a measured one from the Crystallography Open Database", "before_relaxation": {"space_group": "Pnma", "cell": {"a": 11.954, "b": 2.982, "c": 6.568}, "sites": [["Ni", "4c", 0.0503, 0.25, 0.249], ["Ni", "4c", 0.1244, 0.25, 0.6675], ["Ni", "4c", 0.2998, 0.25, 0.8788], ["Ni", "4c", 0.3516, 0.25, 0.4912], ["B", "4c", 0.0315, 0.25, 0.9328], ["B", "4c", 0.2435, 0.25, 0.1792], ["B", "4c", 0.4644, 0.25, 0.9815]]}}, "values": {"volume_Å3_per_atom": 8.1, "density_g_per_cm3": 7.83, "formation_energy_eV_per_atom": -0.299, "band_gap_eV": 0.0, "magnetic_order": "none"}, "measured": ["Measured at an unlisted temperature: a = 11.954 Å, b = 2.982 Å and c = 6.568 Å (Acta Chemica Scandinavica, 1967; COD 1510943). The relaxed volume is 3.2% smaller. In the measured cell, the relaxed fractional coordinates put every atom within 0.08 Å of its measured place. One B atom's 2 nearest B in the measured crystal lie at a mean of 1.89 Å, and in the relaxed one the same atoms lie at a mean of 1.80 Å. Either the calculation or the measurement may be at fault, since published coordinates are often much less sure than the cell."], "notes_on_the_results": {"notes": ["Relaxed Ni₄B₃: space group Pnma, 28 atoms in the primitive cell, 8.10 Å³ per atom, 7.83 g/cm³", "Neighbours: Ni1 has 7 B at 2.05 to 2.30 Å and 6 Ni (2 at 2.46, 2 at 2.52 and 2 at 2.58 Å). Ni2 has 6 B (1 at 2.08, 1 at 2.14 and 4 at 2.17 Å) and 7 Ni at 2.49 to 2.59 Å. Ni3 has 4 B (1 at 2.00, 2 at 2.02 and 1 at 2.08 Å) and 8 Ni at 2.42 to 2.60 Å. Ni4 has 6 B at 2.10 to 2.37 Å and 7 Ni at 2.42 to 2.60 Å. B1 and B3 have 2 B at 1.78 to 1.80 Å (111 to 113° apart) and 7 Ni at 2.00 to 2.17 Å. B2 has 9 Ni at 2.02 to 2.37 Å.", "Formation energy: −0.299 eV per atom, from ferromagnetic fcc Ni (space group Fm-3m) and α-rhombohedral B (space group R-3m).", "Magnetism: no moments. No lower state came from starting with parallel or opposed spins.", "Band gap (r²SCAN+D3): none, so it is a metal. The density of states at the Fermi level, averaged over about 0.1 eV, is 0.38 per eV per atom."]}, "run_times": {"this_calculation": ["The learned potential PET-OMat, first guess at the structure, which DFT may not use (28 atoms): 8 s on 4 vCPUs (Intel Xeon).", "r²SCAN+D3 single point, 2 runs (28 atoms): 23 s (144 k-points, light settings) and 30 s (42 k-points, spin-polarised) on 4 vCPUs (AMD EPYC).", "r²SCAN+D3 single point, 11 runs: from 10 s (28 atoms, 160 k-points, light settings) to 48 s (56 atoms, 80 k-points, spin-polarised, light settings) on 16 vCPUs, summing to 4.7 min.", "r²SCAN+D3 relaxation (28 atoms, 168 k-points, 6 steps): 26 s on 16 vCPUs (AMD EPYC).", "r²SCAN+D3 single point with band energies (28 atoms, 198 k-points, bands at 190 k-points): 21 s on 16 vCPUs (AMD EPYC).", "s-dftd3, D3 dispersion energies at several volumes (28 atoms): 1 s on 4 vCPUs (Intel Xeon).", "Together these used 92 vCPU-minutes."]}}